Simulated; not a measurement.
{"formula": "Nb5Mo4", "space_group": "I4/mmm", "property": "electric field gradients and quadrupole couplings", "method": {"name": "r²SCAN", "program": "dft", "known_error": "In our tests on 74 crystals, 83 quadrupole couplings of various elements lay typically 10% from the measured ones, and within 25% four times in five, though small ones can be far off."}, "notes": ["The gradients are for atoms at rest. Vzz is the tensor's principal value of largest size. A coupling is the size of eQVzz/h, for the isotope's tabulated quadrupole moment Q (Stone, IAEA, INDC(NDS)-0833, 2021). A site's number counts its element's sites in the structure's order."], "caution": "Some of these results are doubtful; see the notes after them.", "values": {"sites": {"Nb1": {"Vzz_1e21_V_per_m2": 0.61, "asymmetry": 0.0, "Vzz_axis": "along c", "isotope": "93Nb", "quadrupole_coupling_size_MHz": 4.71, "highest_NQR_line_MHz": 0.786}, "Nb2": {"Vzz_1e21_V_per_m2": 0.47, "asymmetry": 0.19, "Vzz_axis": "at right angles to c", "isotope": "93Nb", "quadrupole_coupling_size_MHz": 3.61, "highest_NQR_line_MHz": 0.601}, "Mo": {"Vzz_1e21_V_per_m2": -1.25, "asymmetry": 0.91, "isotope": "95Mo", "quadrupole_coupling_size_MHz": 0.667, "highest_NQR_line_MHz": 0.179}}}, "structure": {"cell": {"a": 9.703, "c": 3.214}, "sites": [["Nb", "2a", 0, 0, 0], ["Nb", "8i", 0.3267, 0, 0], ["Mo", "8h", 0.3316, 0.3316, 0]], "relaxed_in": "r²SCAN", "starting_structure": "a calculated one from the Alexandria database"}, "ground_state": {"method": "r²SCAN", "program": "dft", "energy_above_hull_meV_per_atom": 14, "magnetic_order": "none"}, "notes_on_the_results": {"notes": ["By Löwdin's projections, Nb1's d orbitals hold 4.24 electrons, and dxy + dx²−y² − (dxz + dyz)/2 − dz² is +0.01, with z along the axis of Vzz; Nb2's d orbitals hold 4.31 electrons, and dxy + dx²−y² − (dxz + dyz)/2 − dz² is −0.01, with z along the axis of Vzz. These counts move charge from anions to cations, so they compare only between sites with like neighbours, and to about 0.03 electron. A positive imbalance makes Vzz more positive, but uneven p orbitals, which aren't counted, often outweigh it.", "At Mo, a coarser mesh of k-points may change the gradient by up to a quarter, or by 0.04 × 10²¹ V/m² where it is small.", "Where the asymmetry is near 1, Vzz's sign and axis say little.", "The remaining notes are on the crystal's structure and ground state.", "The crystal lies 14 meV per atom above another structure of this formula, one built by analogy with a form of Nb₂W₃Mo₄, in space group P-3m1."]}, "run_times": {"this_property": ["r²SCAN single point with electric field gradients (9 atoms, 2,592 k-points): 12 s on 16 vCPUs (AMD EPYC).", "r²SCAN single point with electric field gradients (9 atoms, 1,280 k-points): 20 s on 4 vCPUs (AMD EPYC).", "r²SCAN single point (9 atoms, 648 k-points): 19 s on 4 vCPUs (AMD EPYC).", "Together these used 5.8 vCPU-minutes."]}}